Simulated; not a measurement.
{"formula": "CaBiS2F", "space_group": "P4/nmm", "property": "refractive index and optical absorption", "method": {"name": "r²SCAN+rVV10 by independent particles, moved to HSE06's gap, without excitons, local fields, phonons or spin–orbit coupling", "program": "dft", "known_error": "In our test on PbTe, whose gap spin–orbit coupling nearly closes, this method falsely made it a solar cell of 28% efficiency."}, "notes": ["Local fields would lower the index and the absorption most for light polarised perpendicular to its layers. In our tests on four layered semiconductors, that index less the one within the layers was 0.2 to 0.6 too high, so a large birefringence may be half the real one, and a small one many times too small or of the wrong sign. If p, d or f levels of Bi form a band edge, spin–orbit coupling mixes them, which can shrink the spread between polarisations.", "The onsets share the error of HSE06's gap. In our tests on 56 compounds of Tl, Pb or Bi, HSE06 without spin–orbit coupling missed the measured gap by 0.5 eV on average, and was usually too wide.", "Coordinates of k are in the reciprocal axes of the conventional cell.", "The remaining notes are on the crystal's structure and ground state.", "The ground state's two gaps alone don't show whether spin–orbit coupling has inverted the bands.", "Without spin–orbit coupling, the gap in r²SCAN+rVV10 of a compound of Pb, Bi or Po can be far wider than the real one, as it is in PbTe and Bi₂Te₃.", "With spin–orbit coupling a gap in r²SCAN+rVV10 is usually too narrow, unless the bands are inverted, so it needn't be nearer the real one than the gap without."], "caution": "Some of these results are doubtful; see the notes after them.", "structure": {"origin_choice": 2, "cell": {"a": 3.93, "c": 13.745}, "sites": [["Ca", "2c", 0.25, 0.25, 0.0945], ["Bi", "2c", 0.25, 0.25, 0.6371], ["S", "2c", 0.25, 0.25, 0.3905], ["S", "2c", 0.25, 0.25, 0.8187], ["F", "2a", 0.75, 0.25, 0]], "relaxed_in": "r²SCAN+rVV10", "starting_structure": "a calculated one from the Alexandria database"}, "values": {"refractive_index_at_long_wavelengths": 3.29, "electronic_permittivity": 11.1, "refractive_index_at_589_nm": 3.79, "refractive_index_at_589_nm_by_polarisation": {"across c": 4.28, "along c": 2.8}, "birefringence_at_long_wavelengths": 1.1, "birefringence_at_589_nm": 1.486, "abbe_number": null, "onset_of_direct_absorption_at_1_per_μm_eV": 1.11, "onset_above_band_gap_eV": 0.0, "onset_of_direct_absorption_at_10_per_μm_eV": 1.69, "direct_absorption_at_589_nm_per_μm": 28, "efficiency_of_an_ideal_solar_cell_0.5_μm_thick_by_direct_absorption_percent": 33.0}, "ground_state": {"method": "r²SCAN+rVV10", "program": "dft", "energy_above_hull_meV_per_atom": 26, "magnetic_order": "none"}, "notes_on_the_results": {"notes": ["Spin–orbit coupling takes much of HSE06's gap, so this spectrum, which lacks it, may be far from the real one.", "Every transition is moved up by 0.20 eV, which makes the least direct gap 1.11 eV, as in HSE06. That is also its band gap.", "The transition across r²SCAN+rVV10's least direct gap, at a point near k = (0.48, 0, 0), is allowed: its Kane energy 2|p|²/m is 2.11 eV, as a mean over polarisations (3.2 across c and 0.00 along c).", "Some polarisation reaches 1 per μm at 1.11 eV, and at 2.36 eV all of them do, a spread of 1.24 eV. By axis, it is first reached at 1.11 eV across c and 2.36 eV along c.", "Up to 8 eV, the mean ε₂, smoothed, has peaks of 16 at 2.5 eV, 8.8 at 5.1 eV and 6.1 at 6.8 eV.", "Light of 589 nm lies above the direct gap, so the index there is the real part of a complex one, which we haven't tested and which can change fast with the wavelength. The mean index doesn't rise from 656 nm to 486, where it is 3.93 and 3.58, so it has no Abbe number.", "The mean indices, the absorption, its onsets and the efficiency are from n and k averaged over the three principal polarisations, whose permittivities are the eigenvalues of the complex tensor. The electronic permittivity is the mean of those eigenvalues in the static limit, and so needn't be the mean index squared. At 589 nm the three polarisations have indices of 2.80, 4.28 and 4.28, and coefficients 4πk/λ of 0.36, 42 and 42 per μm. Where the polarisations differ much, a real film or powder can be far from their mean, depending on its grains' size and orientation.", "Sunlight (AM1.5G) offers 44.0 mA/cm² above the band gap of 1.11 eV, of which a film 500 nm thick on a mirror, with no reflection at its front, absorbs 43.7. With only the radiative loss of a perfect absorber with that gap, a film's efficiency would be 33.0%.", "Spin–orbit coupling, which is left out, narrows the least direct gap by 0.57 eV, and may move the onsets by as much. A solar cell's efficiency could be far from this one.", "Spin–orbit coupling may invert these bands, which would make this spectrum's edge false."]}, "run_times": {"this_property": ["HSE06 single point with band energies (10 atoms, 98 k-points, bands at 3 k-points): 22 s on 16 vCPUs (AMD EPYC).", "r²SCAN+rVV10 single point with independent-particle optics, 2 runs (10 atoms, 72 k-points): 18 s (1 k-point for the optics, 25 empty bands) and 1.7 min (51 empty bands) on 4 vCPUs (AMD EPYC).", "Together these used 14 vCPU-minutes."]}}